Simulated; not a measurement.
{"formula": "Na3Sc2NpS6", "space_group": "C2/m", "property": "magnetic ground state among collinear orders", "method": {"name": "r²SCAN", "program": "dft", "known_error": "On compounds of Ce, Yb and the actinides in our tests, it told rightly whether a magnet has a net moment or is an antiferromagnet in 29 of 41, and gave moments to 30 of 43 that have no magnetic order."}, "notes": ["The moments are spins alone, and a site's is that within a sphere whose radius is about 0.4 of its atom's shortest bond.", "The values with spin–orbit coupling rest on a further run, with no atom moved and the spins started along c. All the others leave it out. A small change in an actinide's spin doesn't show that the coupling matters little.", "A partly filled 5f shell has several states in r²SCAN, and a calculation can end in one that is up to 0.1 eV per atom above the lowest, with another gap and another ranking of the magnetic orders.", "The moments on neptunium are the spins alone, without the orbital moment, which opposes the spin and is usually as large or larger. The real moments on neptunium, and their order, may be quite different, or they may vanish.", "The fillings of the 5f orbitals in these states weren't compared, so some of the difference between them may not be a coupling of the spins.", "r²SCAN puts the filled 5f levels of neptunium too high and the empty ones too low, so the real gap may be much wider than r²SCAN's.", "The ground state's two gaps alone don't show whether spin–orbit coupling has inverted the bands.", "With spin–orbit coupling a gap in r²SCAN is usually too narrow, unless the bands are inverted, so it needn't be nearer the real one than the gap without."], "caution": "Some of these results are doubtful; see the notes after them.", "values": {"magnetic_order": "antiferromagnetic", "kind_of_order_is_decided_in_this_method": true, "net_moment_μB_per_formula_unit": 0.0, "site_moments_μB": {"Np": [3.58, -3.58]}, "with_spin_orbit": {"sizes_of_spin_moments_μB": {"Np": 3.4}}, "without_it_on_the_same_k_points": {"sizes_of_spin_moments_μB": {"Np": 3.58}}, "list_of_orders": [{"order": "the ground state's order (spins opposed in none of the Np–Np pairs at 6.70 Å, all at 6.72 Å and none at 6.96 Å)", "energy_meV_per_magnetic_atom": -163}, {"order": "spins opposed in none of the Np–Np pairs at 6.70 Å, all at 6.72 Å and all at 6.96 Å", "energy_meV_per_magnetic_atom": -162}, {"order": "spins opposed in all of the Np–Np pairs at 6.70 Å, half at 6.72 Å and all at 6.96 Å", "energy_meV_per_magnetic_atom": -160}, {"order": "spins opposed in all of the Np–Np pairs at 6.70 Å, half at 6.72 Å and none at 6.96 Å", "energy_meV_per_magnetic_atom": -160}, {"order": "parallel spins", "energy_meV_per_magnetic_atom": 0}]}, "structure": {"cell": {"a": 6.711, "b": 11.642, "c": 6.965, "beta": 108.87}, "sites": [["Na", "2a", 0, 0, 0], ["Na", "4g", 0, 0.3352, 0], ["Sc", "4h", 0, 0.1677, 0.5], ["Np", "2d", 0, 0.5, 0.5], ["S", "4i", 0.2227, 0, 0.7227], ["S", "8j", 0.2496, 0.3239, 0.7215]], "relaxed_in": "r²SCAN", "starting_structure": "a calculated one from the Alexandria database"}, "ground_state": {"method": "r²SCAN", "program": "dft", "energy_above_hull_meV_per_atom": 15}, "notes_on_the_results": {"notes": ["By their coarse meshes of k-points, the list's energies can be several meV off.", "Spins are opposed in 2/3 of the Np–Np pairs at 6.72 Å and in none at 6.97 Å. The spins form alternating (010) layers, 5.8 Å apart. With its spins parallel, the net moment is 4.00 μB per formula unit, which counts the spin outside the spheres too.", "This is the lowest state found from six collinear starts. The list's distances and energies, per Np, are from rougher runs with fewer k-points, on the structure relaxed from parallel spins. With the two compared states relaxed and with the full k-points, this state lies 166 meV per Np below parallel spins. The list leaves out further states, from −2.5 up."]}}